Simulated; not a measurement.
{"formula": "TbN", "space_group": "Fm-3m", "property": "orbital make-up of the electronic states", "method": {"name": "r²SCAN, with Löwdin's projections of the states", "program": "our DFT code", "known_error": "In our tests on 61 crystals, our DFT code and VASP agreed within 0.05 eV on a centre and 1 point on a share nine times in ten, but another choice of orbitals often changes a share by 10 to 60% of itself, and typically moves a centre by 0.1 eV, or by 0.3 for an early metal's d and 0.7 for a metal's p."}, "notes": ["Our DFT code projects the states on free atoms' orbitals, made orthogonal by Löwdin's method, and our own script averages over energy, so counts and shares are approximate.", "A shell's centre is the mean energy of the middle 80% of its filled states, over all its element's atoms, and its marks are the means around their 10% and 90% points. Its count includes its share of the bonds, so a formally empty shell has one too.", "What a shell has below the lowest energy that is counted, as in the 2s bands of N, O and F, is left out, so its count can be short.", "Energies are from the valence-band top, and states are counted down to −12 eV. A shell may have gaps between its marks, so its centre is a mean and needn't be a level. Weight in a distant band can pull a mark far out, and the centre too.", "The shares of the highest filled and the lowest empty state are means over any states that are degenerate with them. Those within 0.3 eV can differ, since a flatter band nearby can outweigh that state.", "The rest of the states lies in shells that aren't named, such as most elements' outer s, or in no orbital, as between the atoms. Most metals' empty p shells aren't projected on, so their neighbours' counts and shares take in part of that weight.", "The d shell of Tb is wide enough to take in part of the neighbours' states, so its weight in the filled states can be too high.", "The remaining notes are on the crystal's structure and ground state.", "Tb is calculated as trivalent, with its 4f electrons held in the core, so their moment and levels are left out. Its PAW file is pslibrary's, regenerated with an added f projector that was set by agreement with VASP."], "caution": "The crystal's structure or ground state is in some doubt; see the notes after the results.", "structure": {"cell": {"a": 4.926}, "sites": [["Tb", "4a", 0, 0, 0], ["N", "4b", 0.5, 0.5, 0.5]], "relaxed_in": "r²SCAN", "starting_structure": "a measured one from the Crystallography Open Database"}, "values": {"filled_shells": {"Tb 5d": {"electrons_per_atom": 1.5, "centre_eV": -2.0, "lower_mark_eV": -3.3, "upper_mark_eV": -1.1}, "N 2p": {"electrons_per_atom": 4.1, "centre_eV": -1.8, "lower_mark_eV": -3.1, "upper_mark_eV": -0.8}}, "shares_within_0.3_eV_of_the_valence_band_top_percent": {"N 2p": 91, "Tb 5d": 6, "the rest": 3}, "shares_within_0.3_eV_of_the_conduction_band_bottom_percent": {"Tb 5d": 89, "N 2p": 10, "the rest": 1}, "shares_of_the_highest_filled_state_percent": {"N 2p": 97, "the rest": 3}, "shares_of_the_lowest_empty_state_percent": {"Tb 5d": 100}}, "ground_state": {"method": "r²SCAN", "program": "our DFT code", "energy_above_hull_meV_per_atom": 0, "magnetic_order_without_4f_moments": "none"}, "notes_on_the_results": {"notes": ["The remaining notes are on the crystal's structure and ground state.", "In r²SCAN, a gap as narrow as this crystal's is often half the real one, or less."]}, "run_times": {"this_property": ["Our DFT code, r²SCAN single point with density of states (2 atoms, 10×10×10 k-mesh, 19×19×19 k-mesh for the density of states): 2 s on 4 vCPUs (AMD EPYC)."]}}